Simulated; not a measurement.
{"formula": "KGdTeSe", "space_group": "R3m", "property": "electric field gradients and quadrupole couplings", "method": {"name": "r²SCAN+rVV10", "program": "dft", "known_error": "In our tests on 74 crystals, none a known magnet or with a U, 83 quadrupole couplings lay typically 10% from the measured ones, but small ones can be far off, and in four salts with nearly degenerate d orbitals Fe's Mössbauer splittings were mostly 1.6 to 3 times too large."}, "notes": ["The gradients are for atoms at rest. Vzz is the tensor's principal value of largest size. A coupling is the size of eQVzz/h, for the isotope's tabulated quadrupole moment Q (Stone, IAEA, INDC(NDS)-0833, 2021).", "Spin–orbit coupling is left out, which can move the gradients at and beside Gd and Te. In our tests it moved some heavy elements' by next to nothing, and Bi's in Bi₂Se₃ by over half.", "The gradient at Gd is less sure than the known error says: in our tests on three metals, Gd's was 0.4 to 1.6 times the measured one.", "The gradients are those of the magnetic state, whose order, uneven filling of the orbitals or slight distortion can give a site a gradient or an asymmetry that the structure's symmetry forbids. Where it makes a site's atoms differ, the largest is given. An NQR line leaves out the hyperfine field of that order, which would split it.", "The remaining notes are on the crystal's structure and ground state.", "The gap in r²SCAN+rVV10 is typically 20 to 30% too narrow, by our tests.", "With spin–orbit coupling a gap in r²SCAN+rVV10 is usually too narrow, so it needn't be nearer the real one than the gap without.", "r²SCAN+rVV10 can choose the wrong magnetic order, or give one to a crystal that really has none."], "values": {"sites": {"K": {"Vzz_1e21_V_per_m2": -1.04, "asymmetry": 0.0, "Vzz_axis": "along c", "isotope": "39K", "quadrupole_coupling_size_MHz": 1.52, "highest_NQR_line_MHz": 0.759}, "Gd": {"Vzz_1e21_V_per_m2": 2.15, "asymmetry": 0.02, "isotope": "155Gd", "quadrupole_coupling_size_MHz": 65.9, "highest_NQR_line_MHz": 33.0}, "Te": {"Vzz_1e21_V_per_m2": 1.85, "asymmetry": 0.01}, "Se": {"Vzz_1e21_V_per_m2": -1.05, "asymmetry": 0.03}}}, "structure": {"cell": {"a": 4.352, "c": 23.537}, "sites": [["K", "3a", 0, 0, 0], ["Gd", "3a", 0, 0, 0.4893], ["Te", "3a", 0, 0, 0.233], ["Se", "3a", 0, 0, 0.7588]], "relaxed_in": "r²SCAN+rVV10", "starting_structure": "a calculated one from the Open Quantum Materials Database"}, "ground_state": {"method": "r²SCAN+rVV10", "program": "dft", "energy_above_hull_meV_per_atom": 13, "magnetic_order": "antiferromagnetic"}, "run_times": {"this_property": ["r²SCAN+rVV10 single point with electric field gradients (8 atoms, 196 k-points, spin-polarised): 52 s on 16 vCPUs (Intel Xeon)."]}}